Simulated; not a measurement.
{"formula": "BaRhIn4", "space_group": "Pmma", "property": "a calculation that gave no result", "of": {"calculation": "a search for hops in a learned potential", "settings": {"ion": "In", "by": "vacancy"}}, "method": {"name": "a search for hops in a learned potential, for the crystal as relaxed in r²SCAN", "program": "UPET 0.3.1, and the DFT code"}, "structure": {"cell": {"a": 8.698, "b": 4.42, "c": 7.994}, "sites": [["Ba", "2e", 0.25, 0, 0.3955], ["Rh", "2e", 0.25, 0, 0.8215], ["In", "2a", 0, 0, 0], ["In", "2f", 0.25, 0.5, 0.0565], ["In", "4j", 0.0691, 0.5, 0.7083]], "relaxed_in": "r²SCAN", "starting_structure": "a calculated one, made by putting other elements into a structure from the Materials Project or the Crystallography Open Database and relaxing it with the learned potential PET-OMat"}, "ground_state": {"method": "r²SCAN", "program": "dft", "energy_above_hull_meV_per_atom": 17, "magnetic_order": "none"}, "notes_on_the_results": {"notes": ["No barrier is given for In by vacancies, since the lowest path that was found between In's own sites needs a hop of 3.13 Å, while Rh's lie 2.60 Å from them, so that a cycle of jumps through those, which isn't tried, may be lower. So DFT had no sound path to calculate. The search ran in the learned potential PET-MAD, in a supercell of 48 atoms that repeats every 11.8 Å, with the crystal's lattice held. The vacancy and its saddles were then relaxed again in a cell of 288 atoms (20.2 Å), whose energies are given. The vacancy is lowest at In2. It is 0.42 eV higher at In3 and 0.53 eV higher at In1. Energies are counted from the vacancy's lowest form. The vacancy's lowest hops are one from In2 to In3, of 3.20 Å along ⟨102⟩, with its saddle at 0.69 eV; one from In3 to In3, of 3.15 Å along a, at 0.74 eV; one from In2 to In1, of 3.13 Å, at 0.84 eV; one from In3 to In1, of 3.27 Å, at 1.19 eV; one from In2 to In3, of 3.35 Å in the ac plane, at 1.58 eV. Of 13 candidate hops, 9 were followed to a saddle. As the potential relaxes them, without DFT, the hops that it followed to a saddle cross the crystal in the ab plane at 0.84 eV, which fails a check and may be far off. That figure doesn't count as a value. Every barrier, place, length and energy here, but the perfect crystal's, comes from structures that the learned potential relaxed and DFT didn't. Within one search, any second potential only recalculates the energies, with no atom moved, and its figures aren't given here."]}, "run_times": {"this_calculation": ["The learned potential PET-MAD, relaxations and nudged elastic bands for a vacancy's hops, then single points of the smaller cell in PET-OMat (47 atoms, at least 9 paths, minima and saddles relaxed again with 287 atoms): 4.6 min on 16 vCPUs (AMD EPYC)."]}}